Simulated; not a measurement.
{"step": "SiHOC(CH3)(CHC(CH3)(O))* → SiOC(CH3)(CHC(CH3)(O))* + H*", "face": "CoSi(100)", "about": "Part of a network of reactions for the thermal atomic layer deposition of CoSi on itself. The slab was cut from the crystal at rev-vdW-DF2's lattice (a = 4.419 Å), and is 7.5 Å thick, with its lowest 50% of atoms held and Co and Si outermost. In rev-vdW-DF2 it had the lowest surface energy, by only 1 to 3%, of 29 endings of 6 low-index faces that aren't polar, each in its smallest cell, at chemical potentials midway between those of the film's equilibria with its two neighbouring solids. In rev-vdW-DF2's tests of this slab with Cl, CO and an adatom, a finer k-mesh than the energies' moved an energy of adsorption by up to 0.008 eV (0.5%), a wider cell (where the site was the same) by 0.005 eV (0.3%), and more held layers by 0.01 eV (0.7%), where the percentages are of those energies' mean size. The clean slab has no moment in rev-vdW-DF2, but r²SCAN+rVV10 has a magnetic state that is 20 meV an atom lower, which isn't used.", "method": "Plane-wave PAW DFT in our DFT code. rev-vdW-DF2 made the structures and vibrations, from starts that learned potentials proposed, and r²SCAN+rVV10, optB88-vdW and RPBE are single points on those structures. optB88-vdW is close kin to rev-vdW-DF2, so their agreement shows little, and RPBE has no dispersion, so it binds large fragments too weakly. A star marks what is adsorbed. Each fragment is alone in its cell on a clean face, where a film that grows is crowded and rough. Energies are electronic, with no zero-point energy unless they say so. The slab is Co48Si48, with its lowest 48 atoms held, in a cell of 1.17 nm² by 25 Å, with a dipole correction. Its k-mesh is 2×2 shifted for structures and 3×3 for energies, which are extrapolated from a Gaussian smearing of 0.2 eV. Each energy had a search for lower electronic states. rev-vdW-DF2's also tested for a magnet, and the other methods have spin only where it found one. Wavenumbers are with the slab held still, so by the reduced mass the stretch of a bond to one of its atoms is too low, by up to about half where that atom is much the lighter. Reactants and products are each at their lowest found, and apart, from runs that aren't among those timed here. Atoms count as bonded within 1.22 times the sum of their covalent radii plus 0.1 Å, and hollows of different stacking aren't told apart.", "search": "The learned potential PET-MAD began 18 scans and 40 guesses with the bonds half made, and refined the lowest, which it also tried at 24 other places. Another learned potential climbed from 32 copies of the lowest tops. DFT tried 4 of the lowest paths, and a lower one may exist. Moves between sites and conformers are taken to be faster than the step. One calculator jumped between all these structures, which is the likely cause of any warning on its trajectory's energy.", "known_errors": ["Against 15 barriers of small molecules on Ru, Rh, Ir and NiAl, derived from measurements (three are those of functionals that match molecular beams, one of them RPBE), the mean absolute error was 0.41 eV (46% of the mean size) in rev-vdW-DF2, 0.50 (55%) in r²SCAN+rVV10, 0.35 (39%) in optB88-vdW and 0.16 (18%) in RPBE. On average rev-vdW-DF2 put the 7 from the gas 0.56 eV (77%) too low, the 5 splittings on the surface 0.29 eV (31%) too low and the 3 recombinations 0.28 eV (22%) too high. In rev-vdW-DF2, 29 differences between them of over 0.2 eV (0.87 on average) were 58% off, and 86% had the right sign. So rev-vdW-DF2 missed our pass mark (0.2 eV and 25%, with differences under 50% off and 85% right in sign). RPBE met it. Trends between faces are barely tested. No measured case had a halogen, a precursor or a large ligand, or was on Mo or a silicide.", "A random 162 steps were searched again on PET-MAD alone, about three times as hard and from another seed. In rev-vdW-DF2 its top was over 0.1 eV lower (about 14% of a typical barrier) in 24, and that much higher in 11. Only 10 of the lower ones were converged saddles that lead to the products, and those were at most 0.5 eV lower.", "As a test of the program alone, VASP made r²SCAN+rVV10 single points on the same structures for 1099 steps of smaller fragments without spin. Its barriers differed from our DFT code's by a mean 0.004 eV (0.6% of their mean size), and by at most 0.03."], "outcome": "The top is a saddle that was converged on DFT's forces, with a negative curvature along its mode. DFT relaxations from its two sides gave the structures before and after it. Those could stop at 0.05 eV/Å, so either may be a shelf and no true minimum.", "top_above_the_reactants_eV": {"rev-vdW-DF2": 0.43, "r²SCAN+rVV10": 0.51, "optB88-vdW": 0.44, "RPBE": 0.41, "range": "0.10 eV, 22% of their mean size (0.08 eV without RPBE)"}, "reaction_energy_eV": {"rev-vdW-DF2": 0.27, "r²SCAN+rVV10": 0.32, "optB88-vdW": 0.26, "RPBE": 0.18, "range": "0.14 eV, 54% of their mean size (0.06 eV without RPBE)", "signs": "agree"}, "rates": {"about": "By transition-state theory, at kT/h over the highest in free energy of the top and the two sides, with no tunnelling, diffusion or count of equivalent paths. Where two fragments meet, a constant is per site, and is to be multiplied by both coverages. The adsorbate's atoms vibrate harmonically on a rigid slab, with imaginary modes and those under 50 cm⁻¹ raised to that, which understates the entropy of what is loosely bound.", "°C": [200, 300, 400], "forward": {"rev-vdW-DF2_zero_point_change_to_the_top_eV": -0.08, "rev-vdW-DF2_prefactor_over_the_top_at_300_°C_per_s": "2.2e+13", "log10_rate_constant_per_s": {"rev-vdW-DF2": [9.6, 10.3, 10.8], "r²SCAN+rVV10": [8.7, 9.6, 10.2], "optB88-vdW": [9.4, 10.2, 10.7], "RPBE": [9.8, 10.5, 10.9], "range": [1.1, 0.9, 0.7], "range_without_RPBE": [0.9, 0.7, 0.6]}}, "backward": {"rev-vdW-DF2_zero_point_change_to_the_top_eV": -0.07, "rev-vdW-DF2_prefactor_over_the_top_at_300_°C_per_s": "8.4e+12", "log10_rate_constant_per_s": {"rev-vdW-DF2": [11.9, 12.1, 12.3], "r²SCAN+rVV10": [11.6, 11.9, 12.1], "optB88-vdW": [11.6, 11.9, 12.1], "RPBE": [11.1, 11.5, 11.8], "range": [0.8, 0.6, 0.5], "range_without_RPBE": [0.3, 0.2, 0.2]}}}, "in_rev-vdW-DF2": {"apart": {"SiHOC(CH3)(CHC(CH3)(O))*": "O to 1 Si; C to 1 Co (×2); Si to 2 Co and 3 Si; H to 1 Co", "SiOC(CH3)(CHC(CH3)(O))*": "C to 1 Co (×2); O to 1 Si; Si to 2 Co and 3 Si", "H*": "H to 1 Co and 1 Si"}, "along_the_path": {"before": {"eV_against_the_top_on_the_structures_mesh": -0.35, "parting_Si15–H16_Å": 1.5, "bonded": "O to 1 Si; C to 1 Co (×2); Si to 2 Co and 3 Si"}, "top": {"eV_against_the_top_on_the_structures_mesh": 0.0, "parting_Si15–H16_Å": 1.97, "bonded": "O to 1 Si; C to 1 Co (×2); Si to 2 Co and 3 Si; H to 1 Si"}, "after": {"eV_against_the_top_on_the_structures_mesh": -0.13, "parting_Si15–H16_Å": 2.64, "bonded": "O to 1 Si; C to 1 Co (×2); Si to 2 Co and 3 Si; H to 1 Co and 1 Si"}}, "at_the_top": {"bonds_to_the_slab_Å": {"O6–Si(s)": [1.78], "C7–Co(s)": [2.13], "C9–Co(s)": [2.06], "Si15–Co(s)": [2.29, 2.31], "Si15–Si(s)": [2.67, 2.72, 2.82], "H16–Si(s)": [1.75]}, "own_bonds_Å": {"C1–C5": 1.48, "C5–O6": 1.32, "C5–C7": 1.41, "C7–C9": 1.46, "C9–C10": 1.51, "C9–O14": 1.41, "O14–Si15": 1.69}, "bader_charge_e": -0.84, "bader_charges_e": {"C1": 0.0, "C5": 0.65, "O6": -1.32, "C7": -0.12, "C9": 0.4, "C10": 0.04, "O14": -1.33, "Si15": 1.1}, "work_function_eV": {"clean": 4.79, "with_it": 4.36}, "d_band_centre_of_the_bonded_atoms_when_clean_eV": -1.15, "largest_move_of_a_slab_atom_Å": 0.21, "wavenumbers_cm-1": "639i 79 95 113 134 177 193 204 227 235 257 267 287 327 356 401 452 485 527 588 609 707 804 888 918 941 974 995 1011 1076 1113 1179 1234 1303 1316 1349 1371 1401 1408 1424 1442 2564 2914 2967 2994 3018 3039 3064", "structure_Å": "C1 0.00 0.00 2.89; H2 -0.66 0.55 3.57; H3 0.41 -0.91 3.35; H4 -0.63 -0.36 2.02; C5 1.07 0.83 2.30; O6 2.12 0.16 1.85; C7 0.87 2.21 2.11; H8 -0.13 2.54 2.41; C9 1.84 3.31 2.03; C10 3.19 3.18 2.68; H11 3.66 2.20 2.48; H12 3.87 3.97 2.32; H13 3.07 3.31 3.77; O14 1.27 4.55 2.36; Si15 0.44 5.56 1.29; H16 1.51 7.22 1.27; Si(s) 2.63 0.42 0.17; Co(s) 1.50 2.63 0.12; Co(s) 0.97 5.09 -0.91; Si(s) -0.09 7.41 -0.78; Si(s) 2.59 6.65 0.02; Si(s) -0.65 3.55 -0.09; Co(s) -1.45 5.72 0.01"}}, "run_times": ["a search for a fragment's poses with the learned potential PET-MAD (112 atoms): 1,361 s on 16 vCPUs (AMD EPYC).", "a search for a step's saddles with the learned potential PET-MAD (112 atoms): 1,956 s on 16 vCPUs (AMD EPYC).", "rev-vdW-DF2 search for a saddle and its ends in our DFT code, with the learned potential PET-MAD choosing the steps, 2 runs (112 atoms): 776 to 2,455 s each on 16 vCPUs (AMD EPYC).", "rev-vdW-DF2 relaxation of a slab in our DFT code (96 atoms): 26 s on 16 vCPUs (AMD EPYC).", "rev-vdW-DF2 single point on a slab in our DFT code, with a search for lower electronic states, 3 runs (96 to 112 atoms): 18 to 839 s each on 16 vCPUs (AMD EPYC).", "r²SCAN+rVV10 single point on a slab in our DFT code, with a search for lower electronic states, 2 runs (96 to 112 atoms): 173 to 310 s each on 16 vCPUs (AMD EPYC).", "optB88-vdW single point on a slab in our DFT code, with a search for lower electronic states, 2 runs (96 to 112 atoms): 42 to 100 s each on 16 vCPUs (AMD EPYC).", "RPBE single point on a slab in our DFT code, with a search for lower electronic states, 2 runs (96 to 112 atoms): 36 to 64 s each on 16 vCPUs (AMD EPYC).", "searches for saddles and their ends with a learned potential, and not DFT (112 atoms): 12 s on one shared H100.", "rev-vdW-DF2 force constants of an adsorbate by finite differences in our DFT code, 3 runs (112 atoms): 670 to 878 s each on 16 vCPUs (AMD EPYC)."]}